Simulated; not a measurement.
{"subject": "Diffusion of one Ti adatom on bare TiN(100)", "series": ["Adatoms on bare TiN(100), in which the adatom changes", "Ti adatoms on bare faces of compounds and semiconductors, in which the substrate changes"], "substrate": "The cell has Ti₃₆N₃₆ and one adatom, in 8.96 × 8.96 Å at 90°, and is 21.9 Å high. The slab was cut from the bulk crystal, with 4 atomic layers. The lowest 2 are held at the bulk's places. Its lattice constants are r²SCAN+rVV10's. The clean slab was relaxed in each semilocal method, also from one random shake, which found nothing lower by over 0.02 eV.", "method": {"r²SCAN+rVV10": "Plane-wave PAW in the DFT code, with a cutoff of 510 eV (the middle of a smooth one), 4 × 4 k-points shifted off Γ, Gaussian smearing of 0.15 eV extrapolated to zero, and a dipole correction. Spin is collinear, with a free moment. Each site and saddle is converged to 0.03 eV/Å on DFT's own forces, and each saddle's DFT curvature along its path is negative or nearly zero, unless a doubt says otherwise. Forces had an SCF tolerance of 1e-6 eV an atom, which is looser than the default. Each energy had the default, and the program's search for lower electronic states.", "rev-vdW-DF2": "Converged in the same way in the same cell, with a cutoff of 510 eV. Its points began at r²SCAN+rVV10's, and it had no search of its own for other sites or paths.", "RPBE": "Converged in the same way in the same cell, with a cutoff of 510 eV. Its points began at r²SCAN+rVV10's, and it had no search of its own for other sites or paths.", "search": "The learned potential PET-MAD-S v1.6.0, corrected to this case's 11 r²SCAN+rVV10 points, proposed the structures. From 6 unlike places it found 2 sites and traced 2 paths between sites. Exchange with the surface's atoms isn't covered. Every energy here is DFT's, but which sites a saddle joins, and the stability of each point in other directions, rest on that corrected potential.", "left_out": "The energies have no zero-point or thermal part, and no spin–orbit coupling. The cell is neutral, and the surface has no defects but those named."}, "known_errors": ["Against 87 measured barriers on flat faces, mostly of metals, r²SCAN+rVV10's median error is 26% (0.08 eV), more often too high than too low, which misses our mark of 20%. Between cases that share an adatom or a substrate and differ by over 0.1 eV, it has the right order in 169 of 186 pairs, with a mean error of 47% of the mean difference. The measurements have errors too, and those of different laboratories sometimes differ severalfold. Only 9 of them aren't on metals (Ge(001), Si(001), TiO2(110), graphene), and there the median error is 31% (0.09 eV), or 26% in PBEsol.", "Against 26 measured adsorption energies of metal atoms, nearly all on metals, r²SCAN+rVV10's median error is 26% (0.53 eV; always guessing the measured median gives 15%), and it binds too strongly in 21. That misses our mark of 10%.", "A harder search from other starts, begun on another potential, was made for 19 random cases of this sort (4 slower ones, on the less symmetric faces above all, had not ended, and may do worse). It changed 1 of 18 barriers by over 0.03 eV (+0.12 eV), and 3 more had a value in only one of the searches. Rearranged structures are only met by chance, and it met one over 0.1 eV below the usual search's lowest in 4 of those cases. In one its lowest site was 0.1 eV (3%) lower.", "Thicker or wider slabs of this sort weren't tried with an adatom."], "meanings": "An adsorption energy is from the clean slab and the free atom, and is negative where the atom binds. A barrier for hopping is the highest saddle on the lowest route that was found from the adatom's lowest site to a copy of it, less that site's energy. A structure counts as rearranged, and not as a site, if an atom of the slab has left its place, or if the adatom lies over 2 Å below where it would touch the slab from above (by covalent radii).", "doubts": ["Some of these results are doubtful; see the notes after them."], "energies_eV": {"barrier for hopping, in the easiest direction": {"r²SCAN+rVV10": 0.382, "rev-vdW-DF2": 0.24, "RPBE": 0.289}, "adsorption energy": {"r²SCAN+rVV10": -2.718, "rev-vdW-DF2": -3.243, "RPBE": -2.466}}, "agreement_between_methods": ["The barrier for hopping spans 0.142 eV among these 3 methods, or 47% of their mean size.", "The adsorption energy spans 0.777 eV among these 3 methods, or 28% of their mean size.", "They agree on the sign of each energy that more than one of them gives."], "rates_per_second": {"about": "At 25, 100, 250 and 400 °C, for crossing one copy of that saddle from the site that its barrier counts from, by transition-state theory with no tunnelling or recrossing. Every method takes r²SCAN+rVV10's prefactors, which treat the adatom alone, on a held slab, as a quantum harmonic oscillator. The prefactors haven't been checked against measurements, and an error of 0.1 eV in a barrier changes a rate 49-fold at 25 °C and 5.6-fold at 400 °C.", "hopping, in the easiest direction": {"prefactor": "2.0e12, 2.0e12, 2.0e12, 2.0e12 (from vibrations of 3.3, 3.3 and 8.4 THz at the site, and 5.1 and 8.7 THz across the saddle)", "r²SCAN+rVV10": "7.0e5, 1.4e7, 4.2e8, 2.8e9", "rev-vdW-DF2": "1.7e8, 1.1e9, 9.8e9, 3.2e10", "RPBE": "2.6e7, 2.5e8, 3.3e9, 1.4e10", "fastest_over_slowest": "2.5e2, 83, 23, 12"}}, "routes_in_r²SCAN+rVV10": {"barrier for hopping, in the easiest direction": "Routes of this height span the whole plane. On the corrected potential one of them has 2 moves, of 1.5 and 1.5 Å, and advances by (-3.0, 0.0) Å."}, "sites_and_saddles_in_r²SCAN+rVV10": {"lowest site": {"nearest_neighbours_A": "1 N at 1.90, 1 Ti at 2.93, 3 Ti at 2.94", "height_over_the_clean_slab's_outermost_atom_A": 1.88, "most_displaced_atom_of_the_slab": "Ti, by 0.10 Å", "adatom's_Bader_charge_e": 0.38, "adatom's_Hirshfeld_moment_muB": 1.26, "cell's_moment_muB": 1.61, "change_in_the_work_function_eV": 0.0, "atoms_around_the_adatom_A": "Ti 0.00 0.00 0.00; N -0.01 0.00 -1.90; Ti 1.53 -1.53 -1.98; Ti 1.53 1.54 -1.98; Ti -1.54 -1.53 -1.98; Ti -1.54 1.54 -1.98; N 3.01 0.00 -1.90; N -0.01 -3.01 -1.90; N -0.01 3.02 -1.90; N -3.02 0.00 -1.90; Ti -0.01 0.00 -3.94"}, "saddle of the hop": {"energy_over_the_lowest_site_eV": 0.382, "nearest_neighbours_A": "1 N at 1.91, 2 Ti at 2.56", "height_over_the_clean_slab's_outermost_atom_A": 1.74, "most_displaced_atom_of_the_slab": "Ti, by 0.15 Å", "adatom's_Bader_charge_e": 0.57, "adatom's_Hirshfeld_moment_muB": 0.77, "cell's_moment_muB": 0.62, "change_in_the_work_function_eV": 0.09, "adatom's_rough_share_of_the_motion_along_the_path": 0.86, "atoms_around_the_adatom_A": "Ti 0.00 0.00 0.00; N 0.00 -0.92 -1.68; Ti -1.63 0.57 -1.88; Ti 1.63 0.57 -1.88; N 0.00 1.97 -1.66; Ti 1.53 -2.50 -1.86; Ti -1.53 -2.50 -1.86; N -3.02 -0.97 -1.78; N 3.02 -0.97 -1.78; Ti 0.00 -0.95 -3.81; N -3.02 2.04 -1.76; N 3.02 2.04 -1.76"}, "other site 1": {"energy_over_the_lowest_site_eV": 0.227, "nearest_neighbours_A": "2 N at 2.03, 2 Ti at 2.43", "height_over_the_clean_slab's_outermost_atom_A": 1.6, "most_displaced_atom_of_the_slab": "Ti, by 0.19 Å", "adatom's_Bader_charge_e": 0.72, "adatom's_Hirshfeld_moment_muB": 0.3, "cell's_moment_muB": 0.21, "change_in_the_work_function_eV": -0.02, "atoms_around_the_adatom_A": "Ti 0.00 0.00 0.00; N 1.41 0.00 -1.46; N -1.41 0.00 -1.46; Ti 0.00 -1.68 -1.76; Ti 0.00 1.68 -1.76; N 1.51 -3.03 -1.63; N 1.51 3.03 -1.63; N -1.52 -3.03 -1.63; N -1.52 3.03 -1.63; Ti 3.02 1.51 -1.73; Ti 3.02 -1.51 -1.73; Ti -3.02 -1.51 -1.73; Ti -3.02 1.51 -1.73; Ti 1.47 0.00 -3.68; Ti -1.47 0.00 -3.68; N 0.00 -1.50 -3.78; N 0.00 1.50 -3.78"}}, "clean_surface": {"work_function_eV": {"r²SCAN+rVV10": 2.79, "rev-vdW-DF2": 3.18, "RPBE": 2.71}, "top_layer's_d_band_centre_from_the_Fermi_level_eV": {"r²SCAN+rVV10": {"Ti": 0.83}}}, "free_atom": {"moment_muB": {"r²SCAN+rVV10": 4.0, "rev-vdW-DF2": 3.5, "RPBE": 3.7}, "note": "Each is that method's lowest state, while the real atom has 2 unpaired electrons (by ASE's table)."}, "notes_on_the_results": {"doubts": ["For the lowest site and saddle of the hop, the program warned in r²SCAN+rVV10 that some electron density remains in the middle of the vacuum.", "For the clean slab, the program warned in r²SCAN+rVV10 that it couldn't rule out a lower magnetic state.", "For the saddle of the hop, the program warned in rev-vdW-DF2 that some electron density remains in the middle of the vacuum.", "For the lowest site, saddle of the hop and other site 1, the program warned in RPBE that some electron density remains in the middle of the vacuum.", "The methods give the adatom unlike spins at its lowest site, with 1.3 μB in r²SCAN+rVV10, 0.0 μB in rev-vdW-DF2 and 1.2 μB in RPBE."]}, "run_times": ["r²SCAN+rVV10 relaxation of a clean slab (72 atoms): 568 s on 16 vCPUs (AMD EPYC).", "search for sites and paths on the learned potential PET-MAD-S v1.6.0 (73 atoms): 54 s on 8 vCPUs (Intel Xeon).", "r²SCAN+rVV10 single points that steer the search in the DFT code, 3 runs (73 atoms): 116 to 238 s each on 16 vCPUs (AMD EPYC).", "search for sites and paths on the learned potential PET-MAD-S v1.6.0, corrected to the DFT points so far, 3 runs (73 atoms): 83 to 104 s each on 8 vCPUs (AMD EPYC).", "r²SCAN+rVV10 points that settle a minimum, and its search for lower states, in the DFT code, 2 runs (73 atoms): 400 to 517 s each on 16 vCPUs (AMD EPYC).", "r²SCAN+rVV10 points that settle a saddle, and its search for lower states, in the DFT code (73 atoms): 787 s on 16 vCPUs (AMD EPYC).", "r²SCAN+rVV10 single point of a clean slab, with the search for lower states, in the DFT code (72 atoms): 603 s on 16 vCPUs (AMD EPYC).", "r²SCAN+rVV10 states of a free atom in the DFT code (1 atoms): 75 s on 8 vCPUs (AMD EPYC).", "r²SCAN+rVV10 single points for the adatom's vibrations in the DFT code, 2 runs (73 atoms): 484 to 695 s each on 16 vCPUs (AMD EPYC).", "rev-vdW-DF2 relaxation of a clean slab, 2 runs (72 atoms): 22 to 269 s each on 16 vCPUs (AMD EPYC).", "rev-vdW-DF2 single point of a clean slab, with the search for lower states, in the DFT code (72 atoms): 230 s on 16 vCPUs (AMD EPYC).", "rev-vdW-DF2 states of a free atom in the DFT code (1 atoms): 124 s on 8 vCPUs (AMD EPYC).", "rev-vdW-DF2 points that settle a minimum, and its search for lower states, in the DFT code, 2 runs (73 atoms): 228 to 233 s each on 16 vCPUs (AMD EPYC).", "rev-vdW-DF2 points that settle a saddle, and its search for lower states, in the DFT code (73 atoms): 589 s on 16 vCPUs (AMD EPYC).", "RPBE relaxation of a clean slab, 2 runs (72 atoms): 26 to 219 s each on 16 vCPUs (AMD EPYC).", "RPBE single point of a clean slab, with the search for lower states, in the DFT code (72 atoms): 207 s on 16 vCPUs (AMD EPYC).", "RPBE states of a free atom in the DFT code (1 atoms): 61 s on 8 vCPUs (AMD EPYC).", "RPBE points that settle a minimum, and its search for lower states, in the DFT code, 2 runs (73 atoms): 250 s each on 16 vCPUs (AMD EPYC).", "RPBE points that settle a saddle, and its search for lower states, in the DFT code (73 atoms): 402 s on 16 vCPUs (AMD EPYC)."]}